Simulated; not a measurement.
{"material": "PtSi on ZnSe(001)", "family": "semiconductors under one contact", "design": {"semiconductor": "ZnSe", "face": "(001)", "contact": "PtSi"}, "name": "PtSi on ZnSe(001)", "semiconductor": "ZnSe", "semiconductor_face": "(001)", "contact": "PtSi", "contact_structure": "MnP type", "contact_space_group": "Pnma", "spin": "none, so any magnetic order is left out", "terminating_element": null, "segregated_element": null, "method": "Periodic cells of alternating semiconductor and contact, each with two interfaces and its own orientation of the contact, which takes the strain. The learned potential PET-MAD chose each cell's endings and arrangement. Our DFT code then relaxed all but the semiconductor's middle in r²SCAN (PAW, 480 eV). A barrier joins r²SCAN's Fermi level to the bulk's HSE06 band edges through the electrostatic potential in that middle, with spin–orbit coupling in the valence edge. It and the interface energy are means of the cell's two interfaces. The interface energy is against the bulk semiconductor and the strained contact, whose strain energy is the learned potential's, at the chemical potentials given, and against the pure element for any added atoms. A relaxation has settled once its forces are under 0.12 eV/Å and the next step promises under 0.03 eV, or once they are under 0.35 eV/Å and two steps have gained under 0.03 eV.", "check_against_measurements": {"summary": "The calculated electron barriers were compared with 84 published values, for cleanly laid metals and a few silicides on 16 semiconductors, and their difference between two semiconductors under one contact was 0.42 eV off (root mean square), or 0.38 eV without two partly finished cases. Diamond, SiC, GaN and ZnO were then set aside, as their barriers had been 0.6 to 1.2 eV off in separate checks of changing the contact, and on the other eleven it was 0.30 eV off, against 0.58 eV for predicting none, with barriers that were 0.16 eV too low on average, and nearly 0.4 eV on ZnS, ZnTe and CdTe. The difference between two contacts on one III–V crystal was worse than predicting none, and so was that between two nitrides or other such compounds on Si or Ge. On Ge, counting a later comparison, six of the seven contacts that were calculated under 0.35 eV measure 0.49 to 0.60. The ordered alloys, InAs, GaSb, AlSb, AlP, BP, BAs, BeTe, CdSe, the polar faces of CdS, compound contacts on any of these but Si and Ge, hole barriers, interface energies and the effect of changing the face are unchecked.", "properties": {"electron barrier": {"bar": "missed, with an error in a change of 0.42 eV, against a bar of 0.40 and 1.50 for predicting no change, once two partly finished cases are counted", "least_change_taken_as_resolved": "0.45 eV"}}, "failed": {"a barrier's change between two contacts on one III–V crystal": "an error in a change of 0.22 eV, against a bar of 0.40 and 0.17 for predicting no change", "a barrier's change between two nitrides or other such compounds on Si or Ge": "an error in a change of 0.36 eV, against a bar of 0.40 and 0.26 for predicting no change"}}, "notes": ["every interface is clean and at 0 K; the search lets the outer 3 to 4 Å of each crystal mix, which for a reactive metal can take up most or all of the contact, as that may be only 11 Å thick", "the search is short and can miss the lowest arrangement, and the barriers have no image lowering or band bending", "the k-mesh is shifted to leave out the zone's centre, so states at a band's very edge aren't sampled; a negative barrier means that the Fermi level lies in the band, and its size is rough", "VASP supplied the band edges' small steps from the k-mesh to the true extrema, and the spin–orbit shift"], "caution": "Some of these results are doubtful; see the notes after them.", "electron_barrier_eV": 1.15, "hole_barrier_eV": 1.14, "hse06_band_gap_eV": 2.29, "interface_energy_J_per_m2": 1.03, "values_are": "means over the cells", "cells_without_a_result": 0, "barrier_standard_error_eV": 0.14, "barrier_standard_error_is": "from these cells' scatter", "chemical_potentials_against_the_elements_eV": {"Zn": -0.85, "Se": -0.85, "Pt": -0.69, "Si": -0.69}, "cells": [{"contact_face": "(010)", "contact_strains_percent": [0.9, -4.7], "area_angstrom2": 64.2, "formula": "Pt31Se36Si28Zn32", "electron_barrier_eV": 0.77, "hole_barrier_eV": 1.52, "interface_energy_J_per_m2": 1.08, "k_mesh": [4, 4, 1], "largest_force_eV_per_angstrom": 0.082, "relaxation_settled": true, "thickest_mixed_layer_angstrom": 0.0, "contact_atoms": 59, "contact_atoms_over_3.6_angstrom_from_the_semiconductors": 46, "structure_from_the_learned_potential": {"lattice_angstrom": [[8.015, 0.0, 0.0], [0.0, 8.015, 0.0], [-2.555, -1.591, 39.101]], "species": ["Pt", "Pt", "Si", "Si", "Si", "Si", "Pt", "Pt", "Pt", "Pt", "Si", "Si", "Pt", "Pt", "Se", "Se", "Se", "Se", "Zn", "Zn", "Zn", "Zn", "Se", "Se", "Se", "Se", "Zn", "Zn", "Zn", "Zn", "Se", "Se", "Se", "Se", "Zn", "Zn", "Zn", "Zn", "Se", "Se", "Se", "Se", "Zn", "Zn", "Zn", "Zn", "Se", "Se", "Se", "Se", "Zn", "Zn", "Zn", "Zn", "Se", "Se", "Se", "Se", "Zn", "Zn", "Zn", "Zn", "Se", "Se", "Se", "Se", "Zn", "Zn", "Zn", "Zn", "Se", "Se", "Se", "Se", "Zn", "Zn", "Zn", "Zn", "Se", "Se", "Se", "Se", "Si", "Pt", "Pt", "Si", "Pt", "Pt", "Si", "Pt", "Si", "Si", "Si", "Pt", "Pt", "Pt", "Pt", "Si", "Si", "Si", "Si", "Pt", "Pt", "Pt", "Pt", "Si", "Si", "Si", "Si", "Pt", "Pt", "Pt", "Pt", "Si", "Si", "Si", "Si", "Pt", "Pt", "Pt", "Pt", "Si", "Si", "Si", "Si", "Pt", "Pt"], "cartesian_positions_angstrom": [[7.177, 2.788, -15.022], [3.174, 6.796, -15.027], [4.974, 1.87, -14.815], [0.972, 5.88, -14.807], [5.628, 6.679, -15.012], [1.62, 2.675, -15.009], [4.762, 4.399, -15.166], [0.755, 0.394, -15.164], [7.307, 6.765, -13.408], [3.301, 2.756, -13.409], [7.1, 1.066, -13.314], [3.097, 5.072, -13.316], [4.858, 0.236, -13.065], [0.855, 4.243, -13.061], [-0.015, 2.243, -11.478], [3.992, 6.251, -11.479], [0.064, 5.935, -11.2], [4.072, 1.927, -11.2], [2.001, 1.921, -9.947], [6.008, 5.928, -9.947], [2.087, 6.1, -9.884], [6.095, 2.093, -9.884], [6.026, 8.006, -8.582], [2.019, 3.998, -8.583], [1.992, 0.018, -8.444], [5.999, 4.026, -8.444], [4.051, 0.014, -7.094], [0.044, 4.021, -7.094], [7.973, 8.002, -7.069], [3.966, 3.994, -7.069], [4.005, 6.017, -5.682], [4.009, 1.998, -5.664], [0.002, 6.005, -5.664], [-0.002, 2.01, -5.683], [6.011, 2.004, -4.25], [6.011, 6.011, -4.25], [2.004, 2.004, -4.25], [2.004, 6.011, -4.25], [6.011, 4.007, -2.834], [6.011, 8.014, -2.834], [2.004, 4.007, -2.834], [2.004, 8.014, -2.834], [0.0, 8.014, -1.417], [0.0, 4.007, -1.417], [4.007, 8.014, -1.417], [4.007, 4.007, -1.417], [0.0, 2.004, 0.0], [0.0, 6.011, 0.0], [4.007, 2.004, 0.0], [4.007, 6.011, 0.0], [2.004, 6.011, 1.417], [2.004, 2.004, 1.417], [6.011, 6.011, 1.417], [6.011, 2.004, 1.417], [2.004, 8.014, 2.834], [2.004, 4.007, 2.834], [6.011, 8.014, 2.834], [6.011, 4.007, 2.834], [4.007, 4.007, 4.25], [4.007, 8.014, 4.25], [0.0, 4.007, 4.25], [0.0, 0.0, 4.25], [4.007, 6.01, 5.673], [4.019, 2.003, 5.684], [-0.028, 6.014, 5.655], [-0.003, 2.002, 5.679], [1.976, 5.973, 7.04], [6.006, 6.06, 7.093], [2.006, 2.032, 7.081], [6.019, 1.962, 7.108], [2.002, 7.985, 8.425], [6.029, 4.023, 8.471], [1.984, 4.026, 8.537], [6.018, 8.008, 8.617], [4.071, 4.107, 9.878], [3.91, 7.99, 9.932], [0.112, 7.978, 9.926], [7.958, 4.065, 9.928], [3.667, 2.084, 11.148], [0.068, 1.984, 11.369], [4.108, 6.018, 11.419], [0.144, 6.0, 11.427], [2.179, 5.439, 12.812], [1.942, 3.095, 12.946], [6.25, 6.8, 13.05], [6.953, 1.064, 13.209], [4.635, 1.366, 13.296], [2.26, 6.716, 14.805], [4.542, 7.576, 14.77], [6.33, 2.787, 14.957], [0.565, 3.596, 14.812], [3.692, 3.134, 14.563], [7.833, 6.91, 14.781], [0.694, 1.145, 14.882], [4.783, 5.173, 14.984], [4.693, 1.208, 16.792], [0.694, 5.241, 16.646], [6.404, 4.381, 16.708], [2.422, 0.301, 16.634], [3.09, 5.074, 16.606], [7.103, 1.112, 16.669], [6.277, 6.842, 16.665], [2.289, 2.748, 16.539], [6.206, 2.822, 18.635], [2.189, 6.796, 18.608], [4.498, 7.692, 18.587], [0.512, 3.722, 18.536], [7.833, 7.011, 18.489], [3.801, 2.967, 18.434], [4.664, 5.288, 18.417], [0.699, 1.305, 18.409], [4.736, 1.226, 20.489], [0.718, 5.238, 20.481], [6.427, 4.342, 20.472], [2.417, 0.332, 20.449], [3.113, 5.044, 20.286], [7.137, 1.053, 20.272], [6.265, 6.762, 20.273], [2.264, 2.753, 20.254], [6.218, 2.802, 22.402], [2.215, 6.808, 22.386], [4.519, 7.64, 22.25], [0.51, 3.632, 22.247], [7.809, 6.964, 22.216], [3.796, 2.953, 22.207], [4.664, 5.243, 22.045], [0.661, 1.237, 22.042]]}, "structure_relaxed_in_r2scan": {"lattice_angstrom": [[8.015, 0.0, 0.0], [0.0, 8.015, 0.0], [-2.594, -1.606, 39.046]], "species": ["Pt", "Pt", "Si", "Si", "Si", "Si", "Pt", "Pt", "Pt", "Pt", "Si", "Si", "Pt", "Pt", "Se", "Se", "Se", "Se", "Zn", "Zn", "Zn", "Zn", "Se", "Se", "Se", "Se", "Zn", "Zn", "Zn", "Zn", "Se", "Se", "Se", "Se", "Zn", "Zn", "Zn", "Zn", "Se", "Se", "Se", "Se", "Zn", "Zn", "Zn", "Zn", "Se", "Se", "Se", "Se", "Zn", "Zn", "Zn", "Zn", "Se", "Se", "Se", "Se", "Zn", "Zn", "Zn", "Zn", "Se", "Se", "Se", "Se", "Zn", "Zn", "Zn", "Zn", "Se", "Se", "Se", "Se", "Zn", "Zn", "Zn", "Zn", "Se", "Se", "Se", "Se", "Si", "Pt", "Pt", "Si", "Pt", "Pt", "Si", "Pt", "Si", "Si", "Si", "Pt", "Pt", "Pt", "Pt", "Si", "Si", "Si", "Si", "Pt", "Pt", "Pt", "Pt", "Si", "Si", "Si", "Si", "Pt", "Pt", "Pt", "Pt", "Si", "Si", "Si", "Si", "Pt", "Pt", "Pt", "Pt", "Si", "Si", "Si", "Si", "Pt", "Pt"], "cartesian_positions_angstrom": [[7.202, 2.81, -15.036], [3.191, 6.815, -15.025], [5.004, 1.917, -14.792], [0.991, 5.933, -14.801], [5.646, 6.717, -14.986], [1.647, 2.715, -15.0], [4.824, 4.44, -15.12], [0.824, 0.444, -15.121], [7.329, 6.771, -13.406], [3.315, 2.753, -13.404], [7.132, 1.076, -13.306], [3.117, 5.073, -13.31], [4.896, 0.237, -13.101], [0.88, 4.248, -13.12], [-0.017, 2.251, -11.458], [3.988, 6.259, -11.47], [0.034, 5.893, -11.205], [4.035, 1.899, -11.193], [1.987, 1.908, -9.943], [5.998, 5.911, -9.951], [2.074, 6.074, -9.916], [6.081, 2.063, -9.913], [6.009, 7.99, -8.566], [2.001, 3.99, -8.563], [1.972, -0.007, -8.444], [5.979, 4.001, -8.445], [4.033, 0.007, -7.103], [0.025, 4.016, -7.103], [7.96, 7.993, -7.074], [3.953, 3.987, -7.074], [4.003, 6.011, -5.676], [4.005, 1.991, -5.659], [-0.002, 5.999, -5.657], [-0.005, 2.004, -5.677], [6.011, 2.004, -4.25], [6.011, 6.011, -4.25], [2.004, 2.004, -4.25], [2.004, 6.011, -4.25], [6.011, 4.007, -2.834], [6.011, 8.014, -2.834], [2.004, 4.007, -2.834], [2.004, 8.014, -2.834], [0.0, 8.014, -1.417], [0.0, 4.007, -1.417], [4.007, 8.014, -1.417], [4.007, 4.007, -1.417], [0.0, 2.004, 0.0], [0.0, 6.011, 0.0], [4.007, 2.004, 0.0], [4.007, 6.011, 0.0], [2.004, 6.011, 1.417], [2.004, 2.004, 1.417], [6.011, 6.011, 1.417], [6.011, 2.004, 1.417], [2.004, 8.014, 2.834], [2.004, 4.007, 2.834], [6.011, 8.014, 2.834], [6.011, 4.007, 2.834], [4.007, 4.007, 4.25], [4.007, 8.014, 4.25], [0.0, 4.007, 4.25], [0.0, 0.0, 4.25], [4.005, 6.008, 5.672], [4.016, 2.002, 5.681], [-0.031, 6.012, 5.652], [-0.005, 2.001, 5.675], [1.97, 5.966, 7.048], [6.004, 6.054, 7.106], [2.004, 2.023, 7.092], [6.016, 1.956, 7.118], [1.988, 7.976, 8.426], [6.024, 4.012, 8.475], [1.976, 4.018, 8.529], [6.011, 8.003, 8.605], [4.059, 4.102, 9.896], [3.904, 7.989, 9.941], [0.096, 7.972, 9.95], [7.954, 4.047, 9.95], [3.638, 2.074, 11.148], [0.067, 1.971, 11.392], [4.114, 6.015, 11.418], [0.128, 5.987, 11.427], [2.16, 5.472, 12.796], [1.95, 3.152, 12.999], [6.233, 6.776, 13.084], [6.907, 1.047, 13.2], [4.592, 1.364, 13.31], [2.249, 6.765, 14.776], [4.545, 7.579, 14.785], [6.327, 2.796, 14.96], [0.569, 3.62, 14.852], [3.719, 3.142, 14.573], [7.853, 6.927, 14.765], [0.664, 1.169, 14.887], [4.773, 5.181, 15.019], [4.698, 1.188, 16.805], [0.693, 5.246, 16.688], [6.401, 4.408, 16.694], [2.419, 0.313, 16.628], [3.062, 5.111, 16.611], [7.097, 1.132, 16.666], [6.295, 6.861, 16.647], [2.308, 2.747, 16.529], [6.226, 2.847, 18.606], [2.218, 6.82, 18.603], [4.527, 7.678, 18.584], [0.544, 3.697, 18.538], [7.856, 6.992, 18.475], [3.818, 2.958, 18.422], [4.664, 5.283, 18.404], [0.696, 1.29, 18.403], [4.738, 1.215, 20.458], [0.732, 5.232, 20.461], [6.433, 4.362, 20.448], [2.416, 0.344, 20.446], [3.117, 5.068, 20.27], [7.129, 1.078, 20.25], [6.287, 6.775, 20.267], [2.286, 2.766, 20.251], [6.25, 2.821, 22.358], [2.238, 6.825, 22.373], [4.559, 7.619, 22.219], [0.558, 3.617, 22.215], [7.836, 6.957, 22.191], [3.823, 2.942, 22.187], [4.662, 5.23, 22.028], [0.656, 1.232, 22.009]]}}, {"contact_face": "(001)", "contact_strains_percent": [0.9, -5.9], "area_angstrom2": 96.3, "formula": "Pt50Se54Si46Zn49", "electron_barrier_eV": 1.26, "hole_barrier_eV": 1.03, "interface_energy_J_per_m2": 1.0, "rough_electron_barriers_at_the_semiconductors_upper_and_lower_faces_from_the_field_in_its_middle_eV": [1.4, 1.13], "k_mesh": [6, 2, 1], "largest_force_eV_per_angstrom": 0.072, "relaxation_settled": true, "thickest_mixed_layer_angstrom": 0.0, "contact_atoms": 96, "contact_atoms_over_3.6_angstrom_from_the_semiconductors": 75, "structure_from_the_learned_potential": {"lattice_angstrom": [[4.007, 4.007, 0.0], [-12.022, 12.022, 0.0], [3.801, -7.48, 40.427]], "species": ["Si", "Si", "Si", "Si", "Si", "Si", "Si", "Si", "Si", "Si", "Pt", "Pt", "Pt", "Pt", "Pt", "Pt", "Pt", "Pt", "Pt", "Pt", "Si", "Si", "Si", "Zn", "Se", "Se", "Se", "Se", "Se", "Se", "Zn", "Zn", "Zn", "Zn", "Zn", "Zn", "Se", "Se", "Se", "Se", "Se", "Se", "Zn", "Zn", "Zn", "Zn", "Zn", "Zn", "Se", "Se", "Se", "Se", "Se", "Se", "Zn", "Zn", "Zn", "Zn", "Zn", "Zn", "Se", "Se", "Se", "Se", "Se", "Se", "Zn", "Zn", "Zn", "Zn", "Zn", "Zn", "Se", "Se", "Se", "Se", "Se", "Se", "Zn", "Zn", "Zn", "Zn", "Zn", "Zn", "Se", "Se", "Se", "Se", "Se", "Se", "Zn", "Zn", "Zn", "Zn", "Zn", "Zn", "Se", "Se", "Se", "Se", "Se", "Se", "Zn", "Zn", "Zn", "Zn", "Zn", "Zn", "Se", "Se", "Se", "Se", "Se", "Se", "Zn", "Zn", "Zn", "Zn", "Zn", "Zn", "Se", "Se", "Se", "Se", "Se", "Se", "Si", "Si", "Si", "Pt", "Pt", "Pt", "Pt", "Pt", "Pt", "Pt", "Pt", "Pt", "Pt", "Si", "Si", "Si", "Si", "Si", "Si", "Si", "Si", "Si", "Si", "Pt", "Pt", "Pt", "Pt", "Pt", "Pt", "Pt", "Pt", "Pt", "Pt", "Si", "Si", "Si", "Si", "Si", "Si", "Si", "Si", "Si", "Si", "Pt", "Pt", "Pt", "Pt", "Pt", "Pt", "Pt", "Pt", "Pt", "Pt", "Si", "Si", "Si", "Si", "Si", "Si", "Si", "Si", "Si", "Si", "Pt", "Pt", "Pt", "Pt", "Pt", "Pt", "Pt", "Pt", "Pt", "Pt"], "cartesian_positions_angstrom": [[-6.108, 10.481, -16.222], [1.09, 3.171, -16.09], [-3.648, 8.105, -16.065], [-1.321, 5.763, -16.006], [-8.431, 12.906, -16.068], [-3.526, 10.7, -15.19], [-8.204, 15.539, -15.142], [1.311, 5.943, -15.002], [-5.573, 13.581, -14.909], [-0.658, 8.751, -14.703], [-7.27, 9.088, -14.651], [-0.268, 1.933, -14.601], [-5.163, 7.027, -14.595], [-9.897, 11.853, -14.481], [-2.276, 4.257, -14.307], [1.775, 3.887, -13.969], [-5.587, 11.38, -14.073], [-2.917, 8.738, -13.893], [-0.785, 6.608, -13.824], [-7.679, 13.524, -13.865], [-7.886, 11.104, -13.303], [-3.236, 6.385, -13.208], [-0.343, 3.867, -12.786], [-7.639, 8.108, -12.364], [-0.181, 1.92, -11.47], [-3.848, 9.917, -11.473], [-8.086, 14.307, -11.44], [-0.123, 5.823, -11.358], [-3.905, 5.634, -11.142], [-8.03, 10.187, -11.124], [1.94, 1.981, -10.098], [1.954, 5.967, -9.925], [-5.979, 6.038, -9.912], [-5.821, 10.067, -9.942], [-6.246, 14.09, -9.935], [-1.976, 5.96, -9.77], [1.963, 3.952, -8.548], [-5.979, 8.057, -8.532], [-10.06, 12.077, -8.528], [-5.974, 12.068, -8.541], [-1.97, 8.027, -8.478], [-2.008, 3.918, -8.436], [-8.027, 12.035, -7.132], [3.975, 4.004, -7.109], [-7.993, 8.058, -7.092], [0.017, 3.959, -7.064], [-3.983, 8.028, -7.077], [-4.003, 3.992, -7.027], [-8.011, 10.048, -5.68], [-8.014, 14.022, -5.685], [-4.007, 6.024, -5.662], [-4.004, 10.045, -5.682], [-0.003, 1.97, -5.652], [-0.004, 5.977, -5.657], [-2.004, 10.018, -4.25], [-6.011, 10.018, -4.25], [2.004, 6.011, -4.25], [-2.004, 6.011, -4.25], [-6.011, 14.025, -4.25], [2.004, 2.004, -4.25], [-6.011, 8.014, -2.834], [-6.011, 12.022, -2.834], [-2.004, 4.007, -2.834], [-2.004, 8.014, -2.834], [-10.018, 12.022, -2.834], [2.004, 4.007, -2.834], [0.0, 8.014, -1.417], [-4.007, 8.014, -1.417], [4.007, 4.007, -1.417], [0.0, 4.007, -1.417], [-4.007, 12.022, -1.417], [-8.014, 12.022, -1.417], [-4.007, 6.011, 0.0], [-4.007, 10.018, 0.0], [0.0, 2.004, 0.0], [0.0, 6.011, 0.0], [-8.014, 10.018, 0.0], [-8.014, 14.025, 0.0], [2.004, 6.011, 1.417], [-2.004, 6.011, 1.417], [-6.011, 14.025, 1.417], [2.004, 2.004, 1.417], [-2.004, 10.018, 1.417], [-6.011, 10.018, 1.417], [-2.004, 4.007, 2.834], [-2.004, 8.014, 2.834], [-10.018, 12.022, 2.834], [2.004, 4.007, 2.834], [-6.011, 8.014, 2.834], [-6.011, 12.022, 2.834], [4.007, 4.007, 4.25], [0.0, 4.007, 4.25], [-4.007, 12.022, 4.25], [-8.014, 12.022, 4.25], [0.0, 8.014, 4.25], [-4.007, 8.014, 4.25], [0.017, 2.006, 5.663], [-0.003, 6.001, 5.66], [-8.008, 10.021, 5.677], [-8.002, 14.023, 5.679], [-4.04, 6.012, 5.642], [-4.026, 10.024, 5.672], [-2.036, 6.04, 7.03], [2.015, 5.957, 7.06], [-2.021, 10.011, 7.085], [2.012, 2.025, 7.1], [-9.997, 10.007, 7.113], [-6.019, 10.049, 7.128], [-2.076, 4.011, 8.389], [-5.974, 7.999, 8.492], [-10.02, 12.035, 8.518], [-2.063, 7.994, 8.506], [2.115, 4.002, 8.552], [-6.01, 12.045, 8.576], [-0.017, 3.996, 9.688], [-0.033, 8.026, 9.851], [-3.94, 11.88, 9.936], [-8.062, 12.137, 9.988], [-4.058, 8.006, 10.034], [-11.849, 11.905, 10.137], [-0.393, 2.095, 11.095], [-8.117, 10.003, 11.158], [-0.194, 5.936, 11.211], [-3.663, 9.972, 11.377], [-4.086, 5.882, 11.418], [-8.062, 13.99, 11.639], [-2.1, 5.817, 12.692], [-6.974, 10.38, 13.079], [0.32, 2.949, 13.092], [-4.543, 10.568, 13.697], [-6.742, 12.805, 13.71], [0.584, 5.462, 13.662], [2.716, 3.286, 13.72], [-2.098, 8.018, 13.774], [-1.712, 3.885, 14.202], [-6.42, 8.48, 14.45], [-4.079, 5.981, 14.416], [-8.894, 10.966, 14.513], [0.918, 1.124, 14.509], [-4.767, 12.567, 14.948], [2.572, 5.363, 14.845], [-0.056, 7.567, 14.84], [-7.277, 14.792, 14.976], [-2.479, 10.106, 14.928], [-5.104, 9.838, 15.897], [-7.479, 12.212, 15.905], [-0.26, 4.944, 15.85], [2.148, 2.57, 15.911], [-2.819, 7.356, 15.894], [-2.851, 4.831, 16.749], [-5.271, 7.292, 16.758], [-7.656, 9.686, 16.847], [-10.038, 12.07, 16.872], [-0.506, 2.536, 16.705], [-0.853, 6.852, 17.237], [-3.247, 9.278, 17.365], [-5.648, 11.678, 17.402], [-8.012, 14.063, 17.374], [1.604, 4.422, 17.372], [-2.385, 2.924, 18.106], [-4.767, 5.351, 18.093], [-7.169, 7.754, 18.173], [-9.566, 10.147, 18.204], [0.034, 0.583, 18.122], [-2.101, 5.609, 18.975], [-4.519, 8.028, 19.021], [-6.888, 10.422, 19.084], [-9.3, 12.806, 19.064], [0.326, 3.199, 19.004], [0.369, 5.675, 19.735], [-2.017, 8.09, 19.741], [-4.416, 10.51, 19.826], [-6.83, 12.886, 19.835], [2.833, 3.265, 19.78], [-1.62, 3.659, 20.399], [-4.029, 6.105, 20.407], [-6.416, 8.503, 20.508], [-8.818, 10.866, 20.506], [0.787, 1.309, 20.444], [-0.097, 7.607, 21.142], [-2.479, 10.008, 21.216], [-4.889, 12.429, 21.278], [-7.318, 14.812, 21.239], [2.303, 5.188, 21.177], [-0.388, 4.924, 22.058], [-2.742, 7.329, 22.084], [-5.15, 9.775, 22.162], [-7.612, 12.142, 22.159], [2.116, 2.5, 22.148], [-2.871, 4.848, 22.76], [-5.202, 7.281, 22.878], [-7.641, 9.668, 23.015], [-10.102, 12.075, 22.821], [-0.399, 2.45, 22.834], [-0.827, 6.838, 23.431], [-3.185, 9.28, 23.476], [-5.684, 11.715, 23.499], [-8.004, 13.997, 23.595], [1.563, 4.492, 23.387]]}, "structure_relaxed_in_r2scan": {"lattice_angstrom": [[4.007, 4.007, 0.0], [-12.022, 12.022, 0.0], [3.735, -7.486, 40.364]], "species": ["Si", "Si", "Si", "Si", "Si", "Si", "Si", "Si", "Si", "Si", "Pt", "Pt", "Pt", "Pt", "Pt", "Pt", "Pt", "Pt", "Pt", "Pt", "Si", "Si", "Si", "Zn", "Se", "Se", "Se", "Se", "Se", "Se", "Zn", "Zn", "Zn", "Zn", "Zn", "Zn", "Se", "Se", "Se", "Se", "Se", "Se", "Zn", "Zn", "Zn", "Zn", "Zn", "Zn", "Se", "Se", "Se", "Se", "Se", "Se", "Zn", "Zn", "Zn", "Zn", "Zn", "Zn", "Se", "Se", "Se", "Se", "Se", "Se", "Zn", "Zn", "Zn", "Zn", "Zn", "Zn", "Se", "Se", "Se", "Se", "Se", "Se", "Zn", "Zn", "Zn", "Zn", "Zn", "Zn", "Se", "Se", "Se", "Se", "Se", "Se", "Zn", "Zn", "Zn", "Zn", "Zn", "Zn", "Se", "Se", "Se", "Se", "Se", "Se", "Zn", "Zn", "Zn", "Zn", "Zn", "Zn", "Se", "Se", "Se", "Se", "Se", "Se", "Zn", "Zn", "Zn", "Zn", "Zn", "Zn", "Se", "Se", "Se", "Se", "Se", "Se", "Si", "Si", "Si", "Pt", "Pt", "Pt", "Pt", "Pt", "Pt", "Pt", "Pt", "Pt", "Pt", "Si", "Si", "Si", "Si", "Si", "Si", "Si", "Si", "Si", "Si", "Pt", "Pt", "Pt", "Pt", "Pt", "Pt", "Pt", "Pt", "Pt", "Pt", "Si", "Si", "Si", "Si", "Si", "Si", "Si", "Si", "Si", "Si", "Pt", "Pt", "Pt", "Pt", "Pt", "Pt", "Pt", "Pt", "Pt", "Pt", "Si", "Si", "Si", "Si", "Si", "Si", "Si", "Si", "Si", "Si", "Pt", "Pt", "Pt", "Pt", "Pt", "Pt", "Pt", "Pt", "Pt", "Pt"], "cartesian_positions_angstrom": [[-6.071, 10.419, -16.207], [1.149, 3.194, -16.093], [-3.683, 8.035, -16.123], [-1.295, 5.702, -16.025], [-8.425, 12.901, -16.073], [-3.492, 10.661, -15.203], [-8.141, 15.581, -15.108], [1.356, 5.918, -15.038], [-5.609, 13.453, -14.961], [-0.63, 8.697, -14.739], [-7.276, 9.069, -14.62], [-0.24, 1.991, -14.62], [-5.117, 6.966, -14.549], [-9.807, 11.751, -14.486], [-2.264, 4.265, -14.287], [1.835, 3.882, -13.96], [-5.54, 11.297, -14.051], [-2.87, 8.679, -13.996], [-0.694, 6.536, -13.881], [-7.681, 13.539, -13.887], [-7.847, 11.089, -13.244], [-3.193, 6.366, -13.182], [-0.303, 3.835, -12.761], [-7.694, 8.121, -12.31], [-0.211, 1.918, -11.423], [-3.885, 9.909, -11.464], [-8.123, 14.332, -11.441], [-0.081, 5.796, -11.36], [-3.888, 5.586, -11.144], [-8.014, 10.187, -11.077], [1.925, 1.974, -10.102], [1.946, 5.961, -9.874], [-5.98, 6.06, -9.944], [-5.79, 10.081, -9.892], [-6.285, 14.097, -9.938], [-1.952, 5.943, -9.777], [1.953, 3.933, -8.526], [-5.974, 8.051, -8.52], [-10.072, 12.078, -8.524], [-5.981, 12.089, -8.524], [-1.973, 8.032, -8.502], [-2.004, 3.922, -8.411], [-8.039, 12.036, -7.131], [3.965, 4.001, -7.107], [-7.994, 8.063, -7.087], [0.017, 3.958, -7.044], [-3.973, 8.024, -7.081], [-4.017, 3.998, -7.036], [-8.01, 10.051, -5.678], [-8.016, 14.021, -5.682], [-4.007, 6.025, -5.664], [-4.003, 10.044, -5.687], [-0.005, 1.965, -5.645], [-0.006, 5.986, -5.656], [-2.004, 10.018, -4.25], [-6.011, 10.018, -4.25], [2.004, 6.011, -4.25], [-2.004, 6.011, -4.25], [-6.011, 14.025, -4.25], [2.004, 2.004, -4.25], [-6.011, 8.014, -2.834], [-6.011, 12.022, -2.834], [-2.004, 4.007, -2.834], [-2.004, 8.014, -2.834], [-10.018, 12.022, -2.834], [2.004, 4.007, -2.834], [0.0, 8.014, -1.417], [-4.007, 8.014, -1.417], [4.007, 4.007, -1.417], [0.0, 4.007, -1.417], [-4.007, 12.022, -1.417], [-8.014, 12.022, -1.417], [-4.007, 6.011, 0.0], [-4.007, 10.018, 0.0], [0.0, 2.004, 0.0], [0.0, 6.011, 0.0], [-8.014, 10.018, 0.0], [-8.014, 14.025, 0.0], [2.004, 6.011, 1.417], [-2.004, 6.011, 1.417], [-6.011, 14.025, 1.417], [2.004, 2.004, 1.417], [-2.004, 10.018, 1.417], [-6.011, 10.018, 1.417], [-2.004, 4.007, 2.834], [-2.004, 8.014, 2.834], [-10.018, 12.022, 2.834], [2.004, 4.007, 2.834], [-6.011, 8.014, 2.834], [-6.011, 12.022, 2.834], [4.007, 4.007, 4.25], [0.0, 4.007, 4.25], [-4.007, 12.022, 4.25], [-8.014, 12.022, 4.25], [0.0, 8.014, 4.25], [-4.007, 8.014, 4.25], [0.024, 2.009, 5.66], [0.003, 6.005, 5.656], [-7.999, 10.019, 5.677], [-7.987, 14.024, 5.679], [-4.043, 6.012, 5.637], [-4.025, 10.023, 5.672], [-2.035, 6.052, 7.015], [2.023, 5.96, 7.06], [-2.021, 10.004, 7.083], [2.023, 2.033, 7.092], [-9.983, 10.007, 7.12], [-6.016, 10.047, 7.132], [-2.073, 4.028, 8.368], [-5.961, 7.989, 8.49], [-9.997, 12.048, 8.503], [-2.075, 7.996, 8.499], [2.126, 4.008, 8.539], [-5.984, 12.038, 8.574], [-0.01, 4.016, 9.668], [-0.031, 8.017, 9.817], [-3.914, 11.871, 9.947], [-8.039, 12.178, 9.975], [-4.067, 8.004, 10.044], [-11.816, 11.933, 10.127], [-0.42, 2.118, 11.075], [-8.102, 10.014, 11.112], [-0.154, 5.965, 11.192], [-3.595, 9.938, 11.387], [-4.051, 5.866, 11.407], [-8.044, 14.02, 11.603], [-2.053, 5.869, 12.637], [-7.006, 10.391, 13.046], [0.366, 2.958, 13.042], [-4.488, 10.532, 13.72], [-6.786, 12.835, 13.711], [0.531, 5.51, 13.723], [2.706, 3.301, 13.782], [-2.123, 8.053, 13.77], [-1.7, 3.898, 14.162], [-6.383, 8.485, 14.374], [-4.006, 5.982, 14.386], [-8.939, 10.984, 14.49], [0.964, 1.104, 14.458], [-4.741, 12.598, 14.817], [2.659, 5.484, 14.653], [-0.078, 7.571, 14.849], [-7.307, 14.789, 14.984], [-2.429, 10.135, 14.908], [-5.121, 9.824, 15.889], [-7.498, 12.18, 15.876], [-0.291, 4.918, 15.871], [2.102, 2.547, 15.944], [-2.819, 7.377, 15.897], [-2.874, 4.799, 16.735], [-5.27, 7.316, 16.73], [-7.67, 9.634, 16.795], [-10.069, 12.064, 16.864], [-0.551, 2.474, 16.699], [-0.891, 6.826, 17.233], [-3.256, 9.274, 17.34], [-5.689, 11.653, 17.361], [-8.028, 14.02, 17.334], [1.529, 4.384, 17.383], [-2.398, 2.906, 18.098], [-4.776, 5.375, 18.082], [-7.178, 7.745, 18.145], [-9.558, 10.136, 18.163], [-0.009, 0.556, 18.098], [-2.134, 5.585, 18.984], [-4.516, 8.022, 19.01], [-6.891, 10.4, 19.05], [-9.326, 12.766, 19.057], [0.287, 3.181, 19.012], [0.323, 5.678, 19.696], [-2.039, 8.09, 19.703], [-4.431, 10.494, 19.76], [-6.858, 12.871, 19.764], [2.806, 3.224, 19.754], [-1.649, 3.646, 20.406], [-4.049, 6.095, 20.412], [-6.421, 8.481, 20.482], [-8.822, 10.826, 20.476], [0.758, 1.269, 20.416], [-0.114, 7.619, 21.114], [-2.497, 10.012, 21.167], [-4.918, 12.403, 21.201], [-7.311, 14.794, 21.17], [2.262, 5.164, 21.117], [-0.389, 4.928, 22.022], [-2.766, 7.34, 22.044], [-5.139, 9.77, 22.1], [-7.612, 12.136, 22.083], [2.078, 2.48, 22.099], [-2.895, 4.828, 22.785], [-5.237, 7.285, 22.845], [-7.679, 9.652, 22.947], [-10.121, 12.021, 22.796], [-0.436, 2.415, 22.777], [-0.863, 6.831, 23.386], [-3.187, 9.279, 23.444], [-5.706, 11.689, 23.437], [-8.043, 13.974, 23.499], [1.543, 4.452, 23.36]]}}, {"contact_face": "(001)", "contact_strains_percent": [-0.8, -4.2], "area_angstrom2": 96.3, "formula": "Pt60Se48Si53Zn47", "electron_barrier_eV": 1.15, "hole_barrier_eV": 1.14, "interface_energy_J_per_m2": 0.93, "rough_electron_barriers_at_the_semiconductors_upper_and_lower_faces_from_the_field_in_its_middle_eV": [1.25, 1.05], "k_mesh": [4, 4, 1], "largest_force_eV_per_angstrom": 0.1, "relaxation_settled": true, "thickest_mixed_layer_angstrom": 0.0, "contact_atoms": 113, "contact_atoms_over_3.6_angstrom_from_the_semiconductors": 89, "structure_from_the_learned_potential": {"lattice_angstrom": [[4.007, 8.015, 0.0], [-8.015, 8.015, 0.0], [-2.163, -0.697, 41.039]], "species": ["Si", "Si", "Si", "Si", "Si", "Si", "Si", "Si", "Si", "Si", "Pt", "Pt", "Pt", "Pt", "Pt", "Pt", "Pt", "Pt", "Pt", "Pt", "Si", "Si", "Si", "Se", "Se", "Se", "Se", "Se", "Se", "Zn", "Zn", "Zn", "Zn", "Zn", "Zn", "Se", "Se", "Se", "Se", "Se", "Se", "Zn", "Zn", "Zn", "Zn", "Zn", "Zn", "Se", "Se", "Se", "Se", "Se", "Se", "Zn", "Zn", "Zn", "Zn", "Zn", "Zn", "Se", "Se", "Se", "Se", "Se", "Se", "Zn", "Zn", "Zn", "Zn", "Zn", "Zn", "Se", "Se", "Se", "Se", "Se", "Se", "Zn", "Zn", "Zn", "Zn", "Zn", "Zn", "Se", "Se", "Se", "Se", "Se", "Se", "Zn", "Zn", "Zn", "Zn", "Zn", "Zn", "Se", "Se", "Se", "Se", "Se", "Se", "Zn", "Zn", "Zn", "Zn", "Zn", "Zn", "Se", "Se", "Se", "Se", "Se", "Se", "Zn", "Zn", "Zn", "Zn", "Zn", "Pt", "Pt", "Pt", "Pt", "Pt", "Pt", "Pt", "Pt", "Pt", "Pt", "Si", "Si", "Si", "Si", "Si", "Si", "Si", "Si", "Si", "Si", "Pt", "Pt", "Pt", "Pt", "Pt", "Pt", "Pt", "Pt", "Pt", "Pt", "Si", "Si", "Si", "Si", "Si", "Si", "Si", "Si", "Si", "Si", "Pt", "Pt", "Pt", "Pt", "Pt", "Pt", "Pt", "Pt", "Pt", "Pt", "Si", "Si", "Si", "Si", "Si", "Si", "Si", "Si", "Si", "Si", "Pt", "Pt", "Pt", "Pt", "Pt", "Pt", "Pt", "Pt", "Pt", "Pt", "Si", "Si", "Si", "Si", "Si", "Si", "Si", "Si", "Si", "Si", "Pt", "Pt", "Pt", "Pt", "Pt", "Pt", "Pt", "Pt", "Pt", "Pt"], "cartesian_positions_angstrom": [[-1.951, 13.647, -16.106], [-0.366, 2.327, -16.051], [-2.914, 7.716, -15.872], [-4.984, 11.963, -16.006], [0.53, 8.919, -15.961], [-0.142, 6.244, -15.054], [-5.842, 9.471, -14.888], [-3.45, 4.609, -14.923], [3.116, 7.498, -14.727], [-2.218, 10.23, -14.611], [-1.119, 3.972, -14.488], [-6.482, 7.144, -14.249], [2.0, 5.325, -14.255], [0.078, 10.45, -14.087], [-2.248, 6.408, -14.015], [-3.807, 8.596, -13.785], [-1.729, 12.567, -13.977], [0.004, 1.485, -13.913], [0.991, 7.937, -13.876], [-4.35, 11.202, -13.862], [-3.879, 13.472, -13.103], [-4.456, 6.436, -13.033], [0.359, 4.316, -12.711], [0.14, 9.738, -11.638], [-3.989, 10.0, -11.484], [0.18, 2.289, -11.449], [-0.029, 6.131, -11.304], [-4.059, 14.429, -11.047], [-4.128, 5.54, -11.001], [-1.901, 10.001, -10.215], [-1.988, 2.093, -10.124], [-5.865, 10.014, -9.966], [-1.985, 6.001, -9.827], [1.912, 6.006, -9.795], [-2.109, 13.994, -9.681], [-1.992, 8.082, -8.576], [2.001, 8.123, -8.547], [-2.003, 3.957, -8.504], [-2.027, 11.875, -8.506], [-6.008, 11.985, -8.48], [-6.001, 8.077, -8.455], [-0.003, 8.05, -7.117], [-0.022, 11.995, -7.091], [-3.966, 8.026, -7.089], [3.981, 8.046, -7.08], [-0.004, 3.995, -7.07], [-4.002, 11.991, -7.062], [-0.005, 2.008, -5.646], [0.001, 6.031, -5.696], [-0.002, 10.014, -5.655], [-4.004, 6.004, -5.692], [-4.006, 10.003, -5.643], [-4.006, 14.028, -5.688], [-6.011, 6.011, -4.25], [-6.011, 10.018, -4.25], [2.004, 6.011, -4.25], [-2.004, 2.004, -4.25], [-2.004, 6.011, -4.25], [-2.004, 10.018, -4.25], [-6.011, 8.014, -2.834], [-6.011, 12.022, -2.834], [2.004, 8.014, -2.834], [-2.004, 4.007, -2.834], [-2.004, 8.014, -2.834], [-2.004, 12.022, -2.834], [-4.007, 4.007, -1.417], [-4.007, 8.014, -1.417], [-4.007, 12.022, -1.417], [-8.014, 8.014, -1.417], [0.0, 4.007, -1.417], [0.0, 8.014, -1.417], [-4.007, 6.011, 0.0], [-4.007, 10.018, 0.0], [-4.007, 14.025, 0.0], [0.0, 2.004, 0.0], [0.0, 6.011, 0.0], [0.0, 10.018, 0.0], [-2.004, 2.004, 1.417], [-2.004, 6.011, 1.417], [-2.004, 10.018, 1.417], [-6.011, 6.011, 1.417], [-6.011, 10.018, 1.417], [2.004, 6.011, 1.417], [-2.004, 4.007, 2.834], [-2.004, 8.014, 2.834], [-2.004, 12.022, 2.834], [-6.011, 8.014, 2.834], [-6.011, 12.022, 2.834], [2.004, 8.014, 2.834], [-8.014, 8.014, 4.25], [0.0, 4.007, 4.25], [0.0, 8.014, 4.25], [-4.007, 4.007, 4.25], [-4.007, 8.014, 4.25], [-4.007, 12.022, 4.25], [-0.045, 2.006, 5.678], [0.047, 6.003, 5.695], [0.04, 10.008, 5.664], [-4.017, 6.005, 5.624], [-3.981, 10.04, 5.676], [-4.112, 14.023, 5.696], [-2.053, 13.968, 6.957], [-6.03, 10.135, 7.022], [-2.011, 6.055, 7.023], [-1.949, 9.95, 7.079], [1.987, 9.968, 7.176], [1.97, 6.049, 7.282], [-6.024, 8.026, 8.243], [-1.76, 12.049, 8.461], [-1.971, 4.048, 8.45], [-1.866, 7.965, 8.502], [1.845, 8.051, 8.77], [-5.928, 11.968, 8.68], [-4.009, 8.173, 9.511], [-7.947, 7.956, 9.68], [0.019, 4.375, 9.887], [-2.956, 10.921, 10.219], [-3.725, 4.194, 10.229], [-5.296, 11.339, 11.262], [0.533, 8.192, 11.321], [-2.994, 6.511, 11.452], [-1.928, 13.094, 11.449], [-0.501, 1.772, 11.518], [-3.755, 9.127, 11.839], [1.469, 5.672, 11.924], [-1.026, 10.512, 11.931], [-1.504, 4.29, 11.934], [-3.472, 15.316, 11.997], [-5.178, 7.278, 11.993], [1.282, 10.299, 12.108], [-4.202, 13.111, 12.37], [-1.577, 8.201, 12.42], [0.697, 3.51, 12.547], [-4.822, 10.494, 13.441], [0.837, 7.321, 13.479], [-1.592, 12.149, 13.553], [-2.486, 5.679, 13.582], [-0.086, 0.84, 13.626], [-5.617, 8.126, 14.306], [-3.228, 3.288, 14.332], [-2.442, 9.743, 14.416], [3.139, 6.498, 14.419], [-0.074, 4.931, 14.487], [-1.218, 7.354, 14.826], [-3.677, 12.121, 14.832], [1.95, 8.888, 15.011], [-4.435, 5.682, 15.031], [1.171, 2.521, 14.861], [2.003, 4.82, 15.716], [-0.372, 9.637, 15.671], [-2.752, 14.428, 15.629], [-1.214, 3.169, 15.684], [-3.602, 7.986, 15.644], [-0.508, 5.844, 16.69], [-2.902, 10.634, 16.64], [2.715, 7.378, 16.696], [-3.674, 4.169, 16.679], [-6.092, 9.008, 16.63], [-5.253, 11.303, 17.417], [0.356, 8.104, 17.43], [-2.061, 12.912, 17.424], [-0.431, 1.695, 17.442], [-2.841, 6.509, 17.431], [1.554, 5.687, 18.066], [-0.838, 10.52, 18.027], [-7.239, 7.312, 18.009], [-1.638, 4.1, 18.046], [-4.042, 8.913, 18.006], [0.718, 3.381, 18.796], [-1.696, 8.211, 18.767], [-4.098, 13.024, 18.769], [1.515, 9.813, 18.793], [-4.899, 6.606, 18.791], [0.796, 7.228, 19.758], [-1.596, 12.053, 19.753], [0.008, 0.795, 19.767], [-2.416, 5.628, 19.761], [-4.81, 10.41, 19.754], [-0.063, 4.902, 20.527], [-2.445, 9.744, 20.48], [3.16, 6.524, 20.528], [-3.248, 3.323, 20.546], [-5.655, 8.111, 20.538], [-1.266, 7.325, 21.081], [-3.651, 12.144, 21.073], [1.954, 8.921, 21.108], [-4.451, 5.725, 21.15], [1.15, 2.489, 21.12], [1.986, 4.835, 21.866], [-0.431, 9.656, 21.871], [-2.775, 14.39, 21.905], [-1.173, 3.156, 21.898], [-3.574, 8.017, 21.878], [-0.517, 5.834, 22.861], [-2.894, 10.698, 22.859], [2.613, 7.376, 22.89], [-3.674, 4.215, 22.904], [-6.084, 9.017, 22.926], [-5.238, 11.343, 23.502], [0.302, 8.103, 23.506], [-1.935, 12.956, 23.793], [-0.437, 1.641, 23.728], [-2.81, 6.476, 23.709], [1.462, 5.67, 24.26], [-0.844, 10.506, 24.198], [-7.325, 7.232, 24.136], [-1.572, 4.067, 24.139], [-3.964, 8.92, 24.135]]}, "structure_relaxed_in_r2scan": {"lattice_angstrom": [[4.007, 8.015, 0.0], [-8.015, 8.015, 0.0], [-2.172, -0.735, 40.896]], "species": ["Si", "Si", "Si", "Si", "Si", "Si", "Si", "Si", "Si", "Si", "Pt", "Pt", "Pt", "Pt", "Pt", "Pt", "Pt", "Pt", "Pt", "Pt", "Si", "Si", "Si", "Se", "Se", "Se", "Se", "Se", "Se", "Zn", "Zn", "Zn", "Zn", "Zn", "Zn", "Se", "Se", "Se", "Se", "Se", "Se", "Zn", "Zn", "Zn", "Zn", "Zn", "Zn", "Se", "Se", "Se", "Se", "Se", "Se", "Zn", "Zn", "Zn", "Zn", "Zn", "Zn", "Se", "Se", "Se", "Se", "Se", "Se", "Zn", "Zn", "Zn", "Zn", "Zn", "Zn", "Se", "Se", "Se", "Se", "Se", "Se", "Zn", "Zn", "Zn", "Zn", "Zn", "Zn", "Se", "Se", "Se", "Se", "Se", "Se", "Zn", "Zn", "Zn", "Zn", "Zn", "Zn", "Se", "Se", "Se", "Se", "Se", "Se", "Zn", "Zn", "Zn", "Zn", "Zn", "Zn", "Se", "Se", "Se", "Se", "Se", "Se", "Zn", "Zn", "Zn", "Zn", "Zn", "Pt", "Pt", "Pt", "Pt", "Pt", "Pt", "Pt", "Pt", "Pt", "Pt", "Si", "Si", "Si", "Si", "Si", "Si", "Si", "Si", "Si", "Si", "Pt", "Pt", "Pt", "Pt", "Pt", "Pt", "Pt", "Pt", "Pt", "Pt", "Si", "Si", "Si", "Si", "Si", "Si", "Si", "Si", "Si", "Si", "Pt", "Pt", "Pt", "Pt", "Pt", "Pt", "Pt", "Pt", "Pt", "Pt", "Si", "Si", "Si", "Si", "Si", "Si", "Si", "Si", "Si", "Si", "Pt", "Pt", "Pt", "Pt", "Pt", "Pt", "Pt", "Pt", "Pt", "Pt", "Si", "Si", "Si", "Si", "Si", "Si", "Si", "Si", "Si", "Si", "Pt", "Pt", "Pt", "Pt", "Pt", "Pt", "Pt", "Pt", "Pt", "Pt"], "cartesian_positions_angstrom": [[-1.899, 13.643, -16.06], [-0.274, 2.358, -16.057], [-2.987, 7.976, -15.648], [-4.986, 11.988, -15.993], [0.578, 8.921, -15.99], [-0.15, 6.297, -15.086], [-5.713, 9.413, -14.782], [-3.426, 4.683, -14.89], [3.134, 7.556, -14.625], [-2.173, 10.27, -14.493], [-1.08, 4.013, -14.497], [-6.494, 7.153, -14.298], [1.992, 5.343, -14.251], [0.147, 10.493, -14.109], [-2.216, 6.489, -14.022], [-3.674, 8.68, -13.44], [-1.736, 12.582, -13.918], [0.084, 1.57, -13.924], [0.972, 7.961, -13.902], [-4.331, 11.223, -13.877], [-3.894, 13.509, -13.092], [-4.435, 6.479, -13.017], [0.33, 4.328, -12.682], [0.168, 9.695, -11.683], [-3.996, 10.156, -11.362], [0.194, 2.304, -11.418], [-0.048, 6.128, -11.282], [-4.055, 14.413, -11.024], [-4.14, 5.403, -11.061], [-1.848, 10.008, -10.219], [-1.999, 2.102, -10.137], [-5.908, 10.009, -9.894], [-2.021, 5.96, -9.841], [1.899, 5.998, -9.788], [-2.075, 13.963, -9.7], [-2.001, 8.058, -8.602], [1.99, 8.122, -8.554], [-2.012, 3.94, -8.487], [-2.017, 11.867, -8.481], [-6.019, 11.996, -8.441], [-5.998, 8.039, -8.45], [-0.016, 8.039, -7.134], [-0.022, 11.988, -7.074], [-3.956, 8.022, -7.096], [3.97, 8.035, -7.091], [-0.016, 3.994, -7.051], [-4.001, 11.989, -7.052], [-0.006, 1.997, -5.647], [-0.004, 6.033, -5.692], [-0.004, 9.998, -5.654], [-4.0, 6.004, -5.689], [-4.006, 9.995, -5.644], [-4.007, 14.028, -5.685], [-6.011, 6.011, -4.25], [-6.011, 10.018, -4.25], [2.004, 6.011, -4.25], [-2.004, 2.004, -4.25], [-2.004, 6.011, -4.25], [-2.004, 10.018, -4.25], [-6.011, 8.014, -2.834], [-6.011, 12.022, -2.834], [2.004, 8.014, -2.834], [-2.004, 4.007, -2.834], [-2.004, 8.014, -2.834], [-2.004, 12.022, -2.834], [-4.007, 4.007, -1.417], [-4.007, 8.014, -1.417], [-4.007, 12.022, -1.417], [-8.014, 8.014, -1.417], [0.0, 4.007, -1.417], [0.0, 8.014, -1.417], [-4.007, 6.011, 0.0], [-4.007, 10.018, 0.0], [-4.007, 14.025, 0.0], [0.0, 2.004, 0.0], [0.0, 6.011, 0.0], [0.0, 10.018, 0.0], [-2.004, 2.004, 1.417], [-2.004, 6.011, 1.417], [-2.004, 10.018, 1.417], [-6.011, 6.011, 1.417], [-6.011, 10.018, 1.417], [2.004, 6.011, 1.417], [-2.004, 4.007, 2.834], [-2.004, 8.014, 2.834], [-2.004, 12.022, 2.834], [-6.011, 8.014, 2.834], [-6.011, 12.022, 2.834], [2.004, 8.014, 2.834], [-8.014, 8.014, 4.25], [0.0, 4.007, 4.25], [0.0, 8.014, 4.25], [-4.007, 4.007, 4.25], [-4.007, 8.014, 4.25], [-4.007, 12.022, 4.25], [-0.052, 2.009, 5.676], [0.05, 6.01, 5.705], [0.033, 10.008, 5.664], [-4.029, 6.008, 5.612], [-3.976, 10.037, 5.668], [-4.128, 14.028, 5.692], [-2.068, 13.957, 6.946], [-6.031, 10.137, 7.007], [-2.03, 6.076, 7.013], [-1.952, 9.951, 7.094], [1.98, 10.006, 7.182], [1.972, 6.054, 7.311], [-5.978, 8.018, 8.236], [-1.834, 12.044, 8.45], [-2.048, 4.097, 8.448], [-1.847, 7.967, 8.517], [1.871, 8.098, 8.787], [-5.99, 11.949, 8.669], [-3.989, 8.166, 9.558], [-7.91, 7.951, 9.64], [-0.063, 4.49, 9.869], [-3.024, 10.898, 10.224], [-3.813, 4.251, 10.239], [-5.347, 11.37, 11.276], [0.475, 8.191, 11.322], [-2.914, 6.515, 11.421], [-2.045, 13.092, 11.424], [-0.566, 1.75, 11.505], [-3.812, 9.12, 11.91], [1.263, 5.636, 11.911], [-1.088, 10.54, 11.938], [-1.49, 4.274, 12.017], [-3.345, 15.45, 11.972], [-5.072, 7.155, 11.971], [1.198, 10.382, 11.963], [-4.399, 13.401, 11.989], [-1.597, 8.237, 12.43], [0.675, 3.42, 12.573], [-4.795, 10.579, 13.461], [0.822, 7.318, 13.484], [-1.663, 12.165, 13.534], [-2.451, 5.703, 13.588], [-0.075, 0.848, 13.63], [-5.562, 8.09, 14.276], [-3.21, 3.241, 14.32], [-2.401, 9.676, 14.397], [3.175, 6.422, 14.319], [-0.027, 4.874, 14.489], [-1.177, 7.288, 14.938], [-3.618, 12.056, 14.986], [1.984, 8.841, 15.009], [-4.412, 5.653, 14.993], [1.205, 2.463, 14.919], [2.042, 4.813, 15.663], [-0.358, 9.633, 15.626], [-2.753, 14.397, 15.537], [-1.223, 3.176, 15.643], [-3.585, 7.99, 15.616], [-0.451, 5.766, 16.697], [-2.858, 10.55, 16.654], [2.759, 7.322, 16.639], [-3.646, 4.134, 16.64], [-6.039, 8.934, 16.602], [-5.242, 11.288, 17.35], [0.374, 8.107, 17.361], [-2.016, 12.935, 17.357], [-0.408, 1.705, 17.353], [-2.818, 6.506, 17.357], [1.592, 5.696, 18.059], [-0.833, 10.514, 18.023], [-7.242, 7.31, 17.99], [-1.635, 4.097, 18.062], [-4.038, 8.895, 18.033], [0.753, 3.345, 18.727], [-1.655, 8.162, 18.702], [-4.049, 12.956, 18.69], [1.562, 9.763, 18.717], [-4.858, 6.558, 18.732], [0.82, 7.243, 19.711], [-1.577, 12.06, 19.71], [0.034, 0.798, 19.713], [-2.41, 5.626, 19.721], [-4.808, 10.417, 19.71], [-0.007, 4.873, 20.427], [-2.422, 9.696, 20.381], [3.197, 6.461, 20.388], [-3.232, 3.268, 20.422], [-5.623, 8.067, 20.44], [-1.234, 7.288, 21.024], [-3.618, 12.09, 21.028], [2.02, 8.878, 21.054], [-4.416, 5.684, 21.122], [1.192, 2.452, 21.071], [2.012, 4.84, 21.792], [-0.407, 9.65, 21.772], [-2.802, 14.409, 21.83], [-1.18, 3.194, 21.778], [-3.566, 8.053, 21.803], [-0.464, 5.798, 22.794], [-2.847, 10.66, 22.795], [2.689, 7.342, 22.809], [-3.658, 4.202, 22.831], [-6.044, 8.98, 22.85], [-5.231, 11.334, 23.4], [0.356, 8.113, 23.38], [-2.003, 12.908, 23.58], [-0.389, 1.691, 23.477], [-2.733, 6.482, 23.46], [1.493, 5.678, 24.203], [-0.795, 10.518, 24.122], [-7.269, 7.28, 24.11], [-1.59, 4.052, 24.062], [-3.923, 8.917, 24.09]]}}, {"contact_face": "(001)", "contact_strains_percent": [4.6, 0.9], "area_angstrom2": 64.2, "formula": "Pt30Se32Si27Zn29", "electron_barrier_eV": 1.41, "hole_barrier_eV": 0.88, "interface_energy_J_per_m2": 1.09, "rough_electron_barriers_at_the_semiconductors_upper_and_lower_faces_from_the_field_in_its_middle_eV": [1.27, 1.54], "k_mesh": [6, 2, 1], "largest_force_eV_per_angstrom": 0.108, "relaxation_settled": true, "thickest_mixed_layer_angstrom": 0.0, "contact_atoms": 57, "contact_atoms_over_3.6_angstrom_from_the_semiconductors": 42, "structure_from_the_learned_potential": {"lattice_angstrom": [[4.007, 4.007, 0.0], [-8.015, 8.015, 0.0], [2.547, -2.413, 36.533]], "species": ["Pt", "Pt", "Pt", "Si", "Si", "Si", "Si", "Si", "Si", "Pt", "Pt", "Pt", "Pt", "Pt", "Pt", "Si", "Zn", "Se", "Se", "Se", "Se", "Zn", "Zn", "Zn", "Zn", "Se", "Se", "Se", "Se", "Zn", "Zn", "Zn", "Zn", "Se", "Se", "Se", "Se", "Zn", "Zn", "Zn", "Zn", "Se", "Se", "Se", "Se", "Zn", "Zn", "Zn", "Zn", "Se", "Se", "Se", "Se", "Zn", "Zn", "Zn", "Zn", "Se", "Se", "Se", "Se", "Zn", "Zn", "Zn", "Zn", "Se", "Se", "Se", "Se", "Zn", "Zn", "Zn", "Zn", "Se", "Se", "Se", "Se", "Si", "Si", "Pt", "Pt", "Pt", "Pt", "Pt", "Pt", "Si", "Si", "Si", "Si", "Si", "Si", "Pt", "Pt", "Pt", "Pt", "Pt", "Pt", "Si", "Si", "Si", "Si", "Si", "Si", "Pt", "Pt", "Pt", "Pt", "Pt", "Pt", "Si", "Si", "Si", "Si", "Si", "Si", "Pt", "Pt", "Pt"], "cartesian_positions_angstrom": [[-1.81, 3.72, -13.763], [0.839, 1.01, -13.63], [-4.616, 6.454, -13.654], [-4.754, 9.117, -12.995], [0.639, 3.942, -12.986], [-1.968, 6.654, -12.988], [0.844, 6.671, -11.988], [3.481, 4.038, -11.826], [-1.602, 9.46, -11.667], [-3.161, 5.106, -11.634], [-0.555, 2.498, -11.478], [-5.946, 7.905, -11.244], [-3.884, 9.908, -11.013], [1.262, 4.676, -10.806], [-1.18, 7.188, -10.837], [-1.263, 4.621, -10.293], [1.463, 2.05, -9.788], [-6.055, 7.916, -8.652], [-2.013, 8.18, -8.608], [1.904, 4.014, -8.39], [-1.95, 3.791, -8.28], [-3.985, 7.967, -7.225], [-8.016, 7.958, -7.14], [-0.116, 8.111, -7.146], [-0.004, 4.026, -6.896], [0.013, 1.925, -5.64], [-0.002, 6.101, -5.643], [-4.017, 6.054, -5.671], [-4.012, 9.974, -5.714], [-6.011, 6.011, -4.25], [2.004, 2.004, -4.25], [-2.004, 2.004, -4.25], [-2.004, 6.011, -4.25], [-6.011, 8.014, -2.834], [2.004, 4.007, -2.834], [-2.004, 4.007, -2.834], [-2.004, 8.014, -2.834], [0.0, 8.014, -1.417], [-4.007, 8.014, -1.417], [4.007, 4.007, -1.417], [0.0, 4.007, -1.417], [-4.007, 6.011, 0.0], [-4.007, 10.018, 0.0], [0.0, 2.004, 0.0], [0.0, 6.011, 0.0], [-2.004, 2.004, 1.417], [-2.004, 6.011, 1.417], [-2.004, 10.018, 1.417], [2.004, 2.004, 1.417], [-2.004, 4.007, 2.834], [-2.004, 8.014, 2.834], [-6.011, 8.014, 2.834], [2.004, 4.007, 2.834], [4.007, 4.007, 4.25], [0.0, 4.007, 4.25], [0.0, 8.014, 4.25], [-4.007, 8.014, 4.25], [0.02, 2.0, 5.674], [0.015, 6.012, 5.673], [-4.033, 6.009, 5.668], [-4.024, 10.02, 5.665], [-2.012, 6.001, 7.045], [-6.042, 6.051, 7.082], [2.029, 5.998, 7.092], [-6.003, 9.997, 7.116], [-2.097, 8.026, 8.451], [-1.947, 4.016, 8.48], [2.06, 3.988, 8.52], [-6.048, 8.004, 8.585], [-0.021, 7.98, 9.721], [0.077, 3.897, 9.952], [-4.035, 7.992, 9.971], [3.96, 4.06, 10.08], [-0.245, 6.053, 11.112], [-4.111, 5.883, 11.272], [0.25, 2.024, 11.414], [-3.951, 9.928, 11.535], [-1.93, 9.732, 12.852], [0.69, 6.731, 13.088], [-3.062, 5.225, 13.577], [-0.782, 2.845, 13.623], [-5.909, 7.982, 13.795], [-1.442, 7.725, 14.155], [-4.214, 10.174, 14.16], [1.184, 4.841, 14.416], [1.369, 2.271, 14.636], [-3.807, 7.392, 14.66], [-1.185, 4.823, 14.857], [-1.294, 2.042, 15.79], [-3.924, 4.682, 15.76], [-6.859, 7.302, 15.807], [-0.249, 6.328, 16.485], [-2.936, 8.915, 16.435], [2.496, 3.49, 16.477], [-1.907, 3.962, 17.127], [-4.605, 6.607, 16.985], [0.713, 1.26, 17.077], [0.535, 4.181, 17.7], [-2.206, 6.865, 17.702], [-4.852, 9.482, 17.718], [0.58, 6.919, 18.739], [-2.077, 9.572, 18.673], [3.277, 4.228, 18.738], [-0.536, 2.683, 19.338], [-3.234, 5.356, 19.336], [-5.866, 7.98, 19.31], [1.184, 4.972, 19.989], [-1.526, 7.643, 19.992], [-4.149, 10.283, 19.992], [-1.281, 4.773, 20.596], [-3.948, 7.428, 20.645], [1.422, 2.092, 20.563], [-1.388, 2.06, 21.642], [-4.075, 4.663, 21.62], [-6.664, 7.323, 21.618], [-0.243, 6.197, 22.24], [-2.884, 8.889, 22.31], [2.477, 3.579, 22.218]]}, "structure_relaxed_in_r2scan": {"lattice_angstrom": [[4.007, 4.007, 0.0], [-8.015, 8.015, 0.0], [2.552, -2.403, 36.509]], "species": ["Pt", "Pt", "Pt", "Si", "Si", "Si", "Si", "Si", "Si", "Pt", "Pt", "Pt", "Pt", "Pt", "Pt", "Si", "Zn", "Se", "Se", "Se", "Se", "Zn", "Zn", "Zn", "Zn", "Se", "Se", "Se", "Se", "Zn", "Zn", "Zn", "Zn", "Se", "Se", "Se", "Se", "Zn", "Zn", "Zn", "Zn", "Se", "Se", "Se", "Se", "Zn", "Zn", "Zn", "Zn", "Se", "Se", "Se", "Se", "Zn", "Zn", "Zn", "Zn", "Se", "Se", "Se", "Se", "Zn", "Zn", "Zn", "Zn", "Se", "Se", "Se", "Se", "Zn", "Zn", "Zn", "Zn", "Se", "Se", "Se", "Se", "Si", "Si", "Pt", "Pt", "Pt", "Pt", "Pt", "Pt", "Si", "Si", "Si", "Si", "Si", "Si", "Pt", "Pt", "Pt", "Pt", "Pt", "Pt", "Si", "Si", "Si", "Si", "Si", "Si", "Pt", "Pt", "Pt", "Pt", "Pt", "Pt", "Si", "Si", "Si", "Si", "Si", "Si", "Pt", "Pt", "Pt"], "cartesian_positions_angstrom": [[-1.857, 3.699, -13.765], [0.77, 1.019, -13.646], [-4.639, 6.437, -13.638], [-4.759, 9.134, -13.008], [0.625, 3.914, -12.998], [-2.003, 6.611, -12.967], [0.848, 6.661, -11.942], [3.518, 4.056, -11.788], [-1.659, 9.45, -11.671], [-3.204, 5.103, -11.59], [-0.585, 2.528, -11.479], [-5.964, 7.913, -11.269], [-3.937, 9.903, -11.016], [1.308, 4.619, -10.844], [-1.202, 7.17, -10.824], [-1.274, 4.655, -10.254], [1.448, 2.07, -9.778], [-6.023, 7.959, -8.665], [-2.008, 8.246, -8.605], [1.919, 4.023, -8.38], [-1.936, 3.762, -8.268], [-3.95, 7.969, -7.22], [-7.998, 7.95, -7.146], [-0.106, 8.116, -7.146], [0.007, 4.02, -6.882], [0.019, 1.918, -5.638], [-0.002, 6.1, -5.642], [-4.016, 6.058, -5.673], [-4.006, 9.972, -5.711], [-6.011, 6.011, -4.25], [2.004, 2.004, -4.25], [-2.004, 2.004, -4.25], [-2.004, 6.011, -4.25], [-6.011, 8.014, -2.834], [2.004, 4.007, -2.834], [-2.004, 4.007, -2.834], [-2.004, 8.014, -2.834], [0.0, 8.014, -1.417], [-4.007, 8.014, -1.417], [4.007, 4.007, -1.417], [0.0, 4.007, -1.417], [-4.007, 6.011, 0.0], [-4.007, 10.018, 0.0], [0.0, 2.004, 0.0], [0.0, 6.011, 0.0], [-2.004, 2.004, 1.417], [-2.004, 6.011, 1.417], [-2.004, 10.018, 1.417], [2.004, 2.004, 1.417], [-2.004, 4.007, 2.834], [-2.004, 8.014, 2.834], [-6.011, 8.014, 2.834], [2.004, 4.007, 2.834], [4.007, 4.007, 4.25], [0.0, 4.007, 4.25], [0.0, 8.014, 4.25], [-4.007, 8.014, 4.25], [0.024, 2.001, 5.675], [0.019, 6.013, 5.677], [-4.026, 6.011, 5.669], [-4.024, 10.023, 5.665], [-2.006, 6.001, 7.054], [-6.037, 6.064, 7.075], [2.034, 5.998, 7.095], [-6.001, 10.008, 7.121], [-2.093, 8.042, 8.438], [-1.936, 4.011, 8.483], [2.066, 3.997, 8.533], [-6.045, 8.018, 8.578], [-0.02, 7.999, 9.709], [0.082, 3.905, 9.97], [-4.026, 8.006, 9.956], [3.969, 4.091, 10.081], [-0.288, 6.074, 11.106], [-4.068, 5.918, 11.241], [0.342, 2.02, 11.425], [-3.882, 9.954, 11.537], [-1.848, 9.711, 12.829], [0.716, 6.741, 13.053], [-3.144, 5.274, 13.651], [-0.76, 2.813, 13.64], [-5.951, 7.978, 13.817], [-1.43, 7.679, 14.159], [-4.129, 10.146, 14.14], [1.216, 4.818, 14.352], [1.42, 2.288, 14.592], [-3.841, 7.428, 14.672], [-1.181, 4.835, 14.796], [-1.325, 2.015, 15.789], [-3.969, 4.666, 15.794], [-6.83, 7.309, 15.84], [-0.26, 6.296, 16.486], [-2.97, 8.888, 16.455], [2.473, 3.484, 16.477], [-1.93, 3.947, 17.098], [-4.657, 6.606, 17.016], [0.67, 1.277, 17.073], [0.502, 4.164, 17.699], [-2.221, 6.85, 17.698], [-4.88, 9.496, 17.745], [0.604, 6.903, 18.732], [-2.095, 9.558, 18.702], [3.301, 4.226, 18.744], [-0.568, 2.722, 19.376], [-3.241, 5.351, 19.318], [-5.915, 7.997, 19.318], [1.217, 4.94, 19.957], [-1.495, 7.594, 19.974], [-4.16, 10.276, 20.007], [-1.29, 4.789, 20.598], [-3.945, 7.408, 20.6], [1.412, 2.092, 20.555], [-1.403, 2.057, 21.632], [-4.076, 4.683, 21.591], [-6.693, 7.325, 21.6], [-0.212, 6.156, 22.245], [-2.883, 8.839, 22.272], [2.456, 3.544, 22.237]]}}], "notes_on_the_results": {"notes": ["in cells 1, 2 and 4 the two interfaces together are rich in the semiconductor's anions, as the search could choose among a face's endings and add atoms; a real contact with fewer to draw on could have another barrier", "the chemical potentials given are in the middle of the range that the two crystals allow; the search could add or remove atoms at those, as if from a reservoir, and the interface energy includes what that gained; had the two crystals been their only source, with pure elements left over, the same cells would give about 1.6 J/m², or less if those elements reacted in turn", "the calculated gap is 0.2 to 0.4 eV narrower than the measured one"]}, "run_times": ["structure search with the learned potential PET-MAD, 5 runs (118 to 208 atoms): 474 to 1,132 s each on 16 vCPUs (AMD EPYC).", "r²SCAN relaxation in our DFT code, 2 runs (118 to 127 atoms): 106 to 116 s each on 16 vCPUs (AMD EPYC).", "r²SCAN single point in our DFT code (127 atoms): 1,608 s on 16 vCPUs (Intel Xeon).", "r²SCAN relaxation in our DFT code, 2 runs (199 to 208 atoms): 348 to 550 s each on 60 vCPUs (AMD EPYC).", "r²SCAN single point in our DFT code, 2 runs (199 to 208 atoms): 196 to 539 s each on 60 vCPUs (AMD EPYC, Intel Xeon).", "r²SCAN single point in our DFT code (118 atoms): 126 s on 16 vCPUs (Intel Xeon)."]}